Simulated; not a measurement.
{"step": "Al(Me-amd)I2* → Al(Me-amd)I* + I*", "abbreviations": {"Me-amd": "N,N'-dimethylacetamidinate, C4H9N2"}, "face": "Al₃Sc(111)", "about": "Part of a network of reactions for the thermal atomic layer deposition of Al3Sc on itself. The slab was cut from the crystal at rev-vdW-DF2's lattice (a = 4.094 Å), and is 7.3 Å thick, with its lowest 50% of atoms held and Al and Sc outermost. In rev-vdW-DF2 it had the lowest surface energy of 9 endings of 5 low-index faces that aren't polar, each in its smallest cell, at chemical potentials midway between those of the film's equilibria with its two neighbouring solids. In rev-vdW-DF2's tests of this slab with Cl, CO and an adatom, a finer k-mesh than the energies' moved an energy of adsorption by up to 0.03 eV (2.3%), a wider cell (where the site was the same) by 0.04 eV (2.8%), and more held layers by 0.11 eV (7.6%), where the percentages are of those energies' mean size.", "method": "Plane-wave PAW DFT in our DFT code. rev-vdW-DF2 made the structures and vibrations, from starts that learned potentials proposed, and r²SCAN+rVV10, optB88-vdW and RPBE are single points on those structures. optB88-vdW is close kin to rev-vdW-DF2, so their agreement shows little, and RPBE has no dispersion, so it binds large fragments too weakly. A star marks what is adsorbed. Each fragment is alone in its cell on a clean face, where a film that grows is crowded and rough. Energies are electronic, with no zero-point energy unless they say so. The slab is Al48Sc16, with its lowest 32 atoms held, in a cell of 1.16 nm² by 25 Å, with a dipole correction. Its k-mesh is 2×2 shifted for structures and 3×3 shifted for energies, which are extrapolated from a Gaussian smearing of 0.2 eV. Each energy had a search for lower electronic states. rev-vdW-DF2's also tested for a magnet, and the other methods have spin only where it found one. Wavenumbers are with the slab held still, so by the reduced mass the stretch of a bond to one of its atoms is too low, by up to about half where that atom is much the lighter. Reactants and products are each at their lowest found, and apart, from runs that aren't among those timed here. Free molecules and solids were relaxed in rev-vdW-DF2 too, in cells and meshes of their own, and each method has one cutoff for them and the slab. Atoms count as bonded within 1.22 times the sum of their covalent radii plus 0.1 Å, and hollows of different stacking aren't told apart.", "search": "The learned potential PET-MAD began 18 scans and 40 guesses with the bonds half made, and refined the lowest, which it also tried at 24 other places. Another learned potential climbed from 32 copies of the lowest tops. DFT tried 4 of the lowest paths, and a lower one may exist. Moves between sites and conformers are taken to be faster than the step. One calculator jumped between all these structures, which is the likely cause of any warning on its trajectory's energy.", "known_errors": ["Against 15 barriers of small molecules on Ru, Rh, Ir and NiAl, derived from measurements (three are those of functionals that match molecular beams, one of them RPBE), the mean absolute error was 0.41 eV (46% of the mean size) in rev-vdW-DF2, 0.50 (55%) in r²SCAN+rVV10, 0.35 (39%) in optB88-vdW and 0.16 (18%) in RPBE. On average rev-vdW-DF2 put the 7 from the gas 0.56 eV (77%) too low, the 5 splittings on the surface 0.29 eV (31%) too low and the 3 recombinations 0.28 eV (22%) too high. In rev-vdW-DF2, 29 differences between them of over 0.2 eV (0.87 on average) were 58% off, and 86% had the right sign. So rev-vdW-DF2 missed our pass mark (0.2 eV and 25%, with differences under 50% off and 85% right in sign). RPBE met it. Trends between faces are barely tested. No measured case had a halogen, a precursor or a large ligand, or was on Mo or a silicide.", "In all 26 whole reactions that were checked against tabulated enthalpies (of metal halides, carbonyls and RuO₄), all four methods put the way from the gaseous precursor to the film too far uphill, by a mean 1.6 to 1.9 eV a molecule (47% to 57% of the mean size). Their spread doesn't show this error, and how it's shared among the steps is unknown.", "A random 162 steps were searched again on PET-MAD alone, about three times as hard and from another seed. In rev-vdW-DF2 its top was over 0.1 eV lower (about 14% of a typical barrier) in 24, and that much higher in 11. Only 10 of the lower ones were converged saddles that lead to the products, and those were at most 0.5 eV lower.", "As a test of the program alone, VASP made r²SCAN+rVV10 single points on the same structures for 1099 steps of smaller fragments without spin. Its barriers differed from our DFT code's by a mean 0.004 eV (0.6% of their mean size), and by at most 0.03."], "outcome": "The top is a saddle that was converged on DFT's forces, with a negative curvature along its mode. DFT relaxations from its two sides gave the structures before and after it. Those could stop at 0.05 eV/Å, so either may be a shelf and no true minimum.", "top_above_the_reactants_eV": {"rev-vdW-DF2": 0.1, "r²SCAN+rVV10": 0.13, "optB88-vdW": 0.07, "RPBE": 0.07, "range": "0.06 eV, of values near zero (0.06 eV without RPBE)"}, "top_above_the_free_molecule_eV": {"rev-vdW-DF2": -1.96, "r²SCAN+rVV10": -1.94, "optB88-vdW": -2.06, "RPBE": -0.24, "range": "1.82 eV, 117% of their mean size (0.12 eV without RPBE)", "signs": "agree"}, "reaction_energy_eV": {"rev-vdW-DF2": -0.18, "r²SCAN+rVV10": -0.2, "optB88-vdW": -0.15, "RPBE": -0.45, "range": "0.30 eV, 122% of their mean size (0.05 eV without RPBE)", "signs": "agree"}, "rates": {"about": "By transition-state theory, at kT/h over the highest in free energy of the top and the two sides, with no tunnelling, diffusion or count of equivalent paths. Where two fragments meet, a constant is per site, and is to be multiplied by both coverages. The adsorbate's atoms vibrate harmonically on a rigid slab, with imaginary modes and those under 50 cm⁻¹ raised to that, which understates the entropy of what is loosely bound.", "°C": [200, 300, 400], "forward": {"rev-vdW-DF2_zero_point_change_to_the_top_eV": 0.0, "rev-vdW-DF2_prefactor_over_the_top_at_300_°C_per_s": "2.3e+12", "log10_rate_constant_per_s": {"rev-vdW-DF2": [11.3, 11.5, 11.6], "r²SCAN+rVV10": [11.0, 11.3, 11.4], "optB88-vdW": [11.6, 11.7, 11.8], "RPBE": [11.6, 11.7, 11.8], "range": [0.6, 0.4, 0.4], "range_without_RPBE": [0.6, 0.4, 0.4]}}, "backward": {"rev-vdW-DF2_zero_point_change_to_the_top_eV": 0.02, "rev-vdW-DF2_prefactor_over_the_top_at_300_°C_per_s": "1.5e+11", "log10_rate_constant_per_s": {"rev-vdW-DF2": [8.1, 8.6, 8.9], "r²SCAN+rVV10": [7.5, 8.1, 8.6], "optB88-vdW": [8.6, 9.0, 9.3], "RPBE": [5.5, 6.4, 7.1], "range": [3.1, 2.6, 2.2], "range_without_RPBE": [1.1, 0.9, 0.7]}}, "from_the_gas": {"about": "Of an ideal gas that is trapped at every collision, and then either leaves or takes this step, on 15 sites a nm².", "collisions_per_site_and_s_at_10_Pa": [4200.0, 3800.0, 3500.0], "log10_chance_per_collision": {"rev-vdW-DF2": [0.0, 0.0, 0.0], "r²SCAN+rVV10": [0.0, 0.0, 0.0], "optB88-vdW": [0.0, 0.0, 0.0], "RPBE": [-4.8, -5.1, -5.3], "range": [4.8, 5.1, 5.3], "range_without_RPBE": [0.0, 0.0, 0.0]}}}, "in_rev-vdW-DF2": {"apart": {"Al(Me-amd)I2*": "Al to 2 Al and 1 Sc; N to 1 Sc; I to 1 Al and 1 Sc", "Al(Me-amd)I*": "Al to 2 Al and 1 Sc; I to 1 Sc", "I*": "I to 2 Al and 1 Sc"}, "along_the_path": {"before": {"eV_against_the_top_on_the_structures_mesh": -0.03, "parting_Al1–I18_Å": 3.24, "bonded": "Al to 1 Al and 1 Sc; N to 1 Sc; I to 1 Al and 1 Sc"}, "top": {"eV_against_the_top_on_the_structures_mesh": 0.0, "parting_Al1–I18_Å": 3.93, "bonded": "Al to 1 Al and 1 Sc; N to 1 Sc; I to 1 Al and 1 Sc"}, "after": {"eV_against_the_top_on_the_structures_mesh": -0.14, "parting_Al1–I18_Å": 5.14, "bonded": "Al to 2 Al and 1 Sc; N to 1 Sc; I to 1 Al and 1 Sc"}}, "at_the_top": {"bonds_to_the_slab_Å": {"Al1–Al(s)": [2.62], "Al1–Sc(s)": [2.98], "N6–Sc(s)": [2.48], "I18–Sc(s)": [2.85], "I18–Al(s)": [3.18]}, "own_bonds_Å": {"Al1–N6": 1.97, "C2–N6": 1.47, "Al1–C7": 2.39, "N6–C7": 1.38, "C7–C8": 1.49, "Al1–N12": 1.97, "C7–N12": 1.31, "N12–C13": 1.45, "Al1–I17": 2.54}, "bader_charge_e": -0.89, "bader_charges_e": {"Al1": 1.34, "C2": 0.32, "N6": -1.37, "C7": 0.96, "C8": 0.0, "N12": -1.36, "C13": 0.34, "I17": -0.73, "I18": -0.6}, "work_function_eV": {"clean": 4.43, "with_it": 4.01}, "d_band_centre_of_the_bonded_atoms_when_clean_eV": 1.95, "largest_move_of_a_slab_atom_Å": 0.2, "wavenumbers_cm-1": "18i 18 26 34 49 57 75 83 85 99 101 110 118 164 206 216 254 278 314 320 353 440 541 572 606 789 935 998 1030 1085 1097 1114 1138 1184 1315 1345 1392 1403 1411 1424 1432 1435 1438 1445 1549 2901 2908 2939 2960 2968 2997 3000 3036 3047", "structure_Å": "Al1 0.00 0.00 2.27; C2 2.97 -0.70 3.06; H3 4.00 -0.38 2.81; H4 2.87 -0.75 4.16; H5 2.83 -1.71 2.65; N6 1.95 0.19 2.48; C7 1.75 1.39 3.13; C8 2.84 2.21 3.73; H9 2.81 2.12 4.83; H10 3.82 1.89 3.37; H11 2.69 3.27 3.48; N12 0.47 1.68 3.18; C13 -0.05 2.94 3.69; H14 -1.14 2.94 3.59; H15 0.21 3.07 4.76; H16 0.36 3.80 3.13; I17 -0.88 -1.74 3.90; I18 -3.65 1.45 2.49; Sc(s) 1.91 0.24 0.00; Al(s) -0.99 0.18 -0.14; Sc(s) -3.89 0.26 -0.09; Al(s) -2.42 2.85 -0.08"}}, "notes": ["No barrier was sought between the gas and its adsorbed state."], "run_times": ["a search for a fragment's poses with the learned potential PET-MAD (82 atoms): 1,004 s on 16 vCPUs (AMD EPYC).", "a search for a step's saddles with the learned potential PET-MAD (82 atoms): 836 s on 16 vCPUs (AMD EPYC).", "rev-vdW-DF2 search for a saddle and its ends in our DFT code, with the learned potential PET-MAD choosing the steps, 2 runs (82 atoms): 170 to 380 s each on 16 vCPUs (AMD EPYC).", "rev-vdW-DF2 relaxation of a slab in our DFT code (64 atoms): 17 s on 16 vCPUs (AMD EPYC).", "rev-vdW-DF2 single point on a slab in our DFT code, with a search for lower electronic states, 3 runs (64 to 82 atoms): 14 to 138 s each on 16 vCPUs (AMD EPYC).", "r²SCAN+rVV10 single point on a slab in our DFT code, with a search for lower electronic states, 2 runs (64 to 82 atoms): 59 to 125 s each on 16 vCPUs (AMD EPYC).", "optB88-vdW single point on a slab in our DFT code, with a search for lower electronic states, 2 runs (64 to 82 atoms): 23 to 47 s each on 16 vCPUs (AMD EPYC, Intel Xeon).", "RPBE single point on a slab in our DFT code, with a search for lower electronic states, 2 runs (64 to 82 atoms): 12 to 23 s each on 16 vCPUs (AMD EPYC).", "searches for saddles and their ends with a learned potential, and not DFT (82 atoms): 22 s on one shared H100.", "rev-vdW-DF2 force constants of an adsorbate by finite differences in our DFT code, 3 runs (82 atoms): 319 to 552 s each on 16 vCPUs (AMD EPYC)."]}